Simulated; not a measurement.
{"formula": "YScO3", "space_group": "Pnma", "property": "point defect", "of": {"defect": "Mg on Sc's site"}, "method": {"name": "HSE06 supercell at one k-point, with the atoms held where r²SCAN left them after a search in PBEsol, and corrected for its size", "program": "VASP 6.6.1, with our DFT code for the band gap and the permittivities, and pydefect 0.10.1 for the correction", "known_error": "Only two deep acceptors' levels were checked, which were 0.06 and 0.13 eV deeper than measured; it binds localised holes less deeply than our study in r²SCAN, by up to 2 eV in the widest gaps."}, "notes": ["Charges from +1 to −1 were calculated, in a supercell of 80 atoms whose images lie 10.8 Å apart. There, at one mean-value k-point, away from Γ, VASP relaxed seven defect structures with PBEsol, and then, with r²SCAN, the best at each charge that the defect held. A relaxation stops, often at its first step in the second functional, once it is predicted to gain under 4 meV more in the first or 8 meV in the second, and that gain is counted. One that runs out of steps may have up to 50 meV left. The size correction (after Kumagai and Oba) uses a static permittivity of 21 to 34 by axis.", "This Mg has no valence electron left to give once the defect's charge is −1, so at +1 the further holes are on the host's atoms, some of which may have formed a new bond. Only the nearest neighbours are listed, so longer bonds may be left out.", "The remaining notes are on the crystal's structure and ground state.", "The gap in r²SCAN is typically 20 to 30% too narrow, by our tests."], "caution": "Some of these results are doubtful; see the notes after them.", "structure": {"cell": {"a": 5.712, "b": 7.911, "c": 5.421}, "sites": [["Y", "4c", 0.0631, 0.25, 0.4803], ["Sc", "4a", 0, 0, 0], ["O", "4c", 0.4433, 0.25, 0.6292], ["O", "8d", 0.1939, 0.5677, 0.691]], "relaxed_in": "r²SCAN", "starting_structure": "a calculated one from the Materials Project"}, "values": {"host_band_gap_eV": 6.33, "stable_charges": null, "transition_levels": [{"charges": "+1/-1", "above_valence_band_eV": null, "below_conduction_band_eV": null}]}, "ground_state": {"method": "r²SCAN", "program": "our DFT code", "energy_above_hull_meV_per_atom": 15, "magnetic_order": "none"}, "notes_on_the_results": {"notes": ["VASP then ran HSE06 on three of the defect's structures and on the perfect cell, with the atoms held. Those are the states that were stable in r²SCAN or might become so, and the hybrid hasn't tested any other charge. The valence-band top is the perfect cell's highest level, moved by r²SCAN's step from its k-point to the true top, and the gap of 6.3 eV is HSE06's by our DFT code.", "As the Fermi level rises through the gap, the defect's charge seems to go from +1 to −1. (+1/−1) isn't settled: at a charge of 0, the study in r²SCAN, with self-interaction taken out, traps its hole, and the hybrid binds it less than that study does, and by under 0.6 eV if at all, on a structure from that study. Whatever that state's energy, the charges +1 and −1 cross 0.63 eV above the valence-band top and 5.70 eV below the conduction-band bottom, so the acceptor level is at least that deep. The charge of +1 may not be stable at all, since the state at a charge of 0 may lie lower.", "Counting from the valence-band top, the study from r²SCAN's energies, in the same gap, has (+1/0) unsettled at 0.20 eV; (0/−1) at 0.77 eV. That study's energy at a charge of 0 isn't plain r²SCAN's, whose self-interaction tends to spread a carrier. The trapped hole's energy is taken from its orbital, as calculated in the same structure without that carrier.", "At a charge of −1, it has 6 O at 2.08 to 2.14 Å, where Sc had 6 O at 2.08 to 2.12 Å. At a charge of +1, it has 6 O at 1.96 to 2.17 Å, where Sc had 6 O at 2.08 to 2.12 Å, and 2 O atoms have moved 0.7 to 0.8 Å off their sites.", "At a charge of +1, HSE06 leaves a force of 0.9 eV/Å, net of any in the perfect cell, on an atom, so that state might gain up to some tenths of an eV by relaxing. With self-interaction taken out, the study in r²SCAN traps a hole 0.77 eV from the valence-band top, at a charge of 0. Methods can differ by half an eV or more on such a carrier, even on one structure.", "These further numbers aren't settled. A state at a charge of 0 isn't counted, since a carrier is bound less than in r²SCAN with its self-interaction taken out. If it is counted, then by HSE06's own states, at +1, 0 and −1, the metastable (0/−1) lies 0.42 eV above the valence-band top.", "HSE06 often makes so wide a gap too narrow, by a few tenths of an eV or, in the widest, by over 2 eV, so levels may lie further from one edge or both than is given, and one just inside the true gap may be missed."]}, "run_times": {"this_property": ["Our DFT code, r²SCAN single point (20 atoms, 36 k-points): 6 s on 4 vCPUs (AMD EPYC).", "Our DFT code, HSE06 single point with band energies (20 atoms, 24 k-points, bands at 1 k-point): 37 s on 16 vCPUs (AMD EPYC).", "Our DFT code, r²SCAN single point with band energies (20 atoms, 90 k-points, bands at 4 k-points): 14 s on 4 vCPUs (AMD EPYC).", "Our DFT code, r²SCAN DFPT Γ-point phonons, permittivity and Born charges with their ground state (20 atoms, 36 k-points, further k-points of its own for the field's response): 38 s on 16 vCPUs (AMD EPYC).", "pydefect, finite-size charge corrections, 18 runs: 2 to 4 s each on 4 vCPUs, summing to 42 s.", "Its runs, timed or not, include those on the perfect crystal, and the semilocal search for the defect's structures."]}}